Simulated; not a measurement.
{"formula": "Rb3LaCe2S6", "space_group": "C2/m", "property": "orbital make-up of the electronic states", "method": {"name": "r²SCAN+rVV10, with Löwdin's projections of the states", "program": "our DFT code", "known_error": "In our tests on 61 crystals, our DFT code and VASP agreed within 0.05 eV on a centre and 1 point on a share nine times in ten, but another choice of orbitals often changes a share by 10 to 60% of itself, and typically moves a centre by 0.1 eV, or by 0.3 for an early metal's d and 0.7 for a metal's p."}, "notes": ["Our DFT code projects the states on free atoms' orbitals, made orthogonal by Löwdin's method, and our own script averages over energy, so counts and shares are approximate.", "A shell's centre is the mean energy of the middle 80% of its filled states, over all its element's atoms, and its marks are the means around their 10% and 90% points. Its count includes its share of the bonds, so a formally empty shell has one too.", "Energies are from the valence-band top, and states are counted down to −12 eV, or −17 for Rb 4p, La 5d, Ce 5d and S 3p. A shell may have gaps between its marks, so its centre is a mean and needn't be a level. Weight in a distant band can pull a mark far out, and the centre too.", "The shares of the highest filled and the lowest empty state are means over any states that are degenerate with them. Those within 0.3 eV can differ, since a flatter band nearby can outweigh that state.", "The rest of the states lies in shells that aren't named, such as most elements' outer s, or in no orbital, as between the atoms. Most metals' empty p shells aren't projected on, so their neighbours' counts and shares take in part of that weight.", "The d shells of La and Ce are wide enough to take in part of the neighbours' states, so their weight in the filled states can be too high.", "The f shell of La is empty in the free atom, so its count is mixed in from other states, and its weight in the filled states depends much on the projection.", "These states are calculated without spin–orbit coupling, which would split Ce 4f and Rb 4p.", "The remaining notes are on the crystal's structure and ground state.", "r²SCAN leaves the 4f electron of trivalent Ce at the Fermi level, which can make an insulator a metal. A partly filled 4f shell has several states in r²SCAN, and a calculation can end in one that is up to 0.1 eV per atom above the lowest.", "r²SCAN+rVV10 can choose the wrong magnetic order, or give one to a crystal that really has none."], "caution": "The crystal's structure or ground state is in some doubt; see the notes after the results.", "values": {"filled_shells": {"Rb 4p": {"electrons_per_atom": 6.0, "centre_eV": -11.8, "lower_mark_eV": -12.4, "upper_mark_eV": -11.6}, "La 5d": {"electrons_per_atom": 1.7, "centre_eV": null, "lower_mark_eV": null, "upper_mark_eV": -2.8}, "La 4f": {"electrons_per_atom": 0.2, "centre_eV": -2.55, "lower_mark_eV": -3.4, "upper_mark_eV": -2.2}, "Ce 5d": {"electrons_per_atom": 1.7, "centre_eV": null, "lower_mark_eV": null, "upper_mark_eV": -2.8}, "Ce 4f": {"electrons_per_atom": 1.2, "centre_eV": -0.32, "lower_mark_eV": -2.5, "upper_mark_eV": 0.0}, "S 3p": {"electrons_per_atom": 4.9, "centre_eV": -3.0, "lower_mark_eV": -3.8, "upper_mark_eV": -2.3}}, "shares_within_0.3_eV_of_the_valence_band_top_percent": {"Ce 4f": 99}, "shares_within_0.3_eV_of_the_conduction_band_bottom_percent": {"Ce 4f": 80, "Ce 5d": 8, "La 5d": 5, "S 3p": 2, "La 4f": 1, "the rest": 4}, "shares_of_the_highest_filled_state_percent": {"Ce 4f": 100}, "shares_of_the_lowest_empty_state_percent": {"Ce 5d": 48, "La 5d": 24, "S 3p": 7, "the rest": 21}, "other_spins_edge_below_the_valence_band_top_eV": 2.07, "other_spins_edge_above_the_conduction_band_bottom_eV": 0.1, "top_and_bottom_have_opposite_spins": false}, "structure": {"cell": {"a": 7.379, "b": 12.782, "c": 7.983, "beta": 107.95}, "sites": [["Rb", "2a", 0, 0, 0], ["Rb", "4g", 0, 0.3335, 0], ["La", "2d", 0, 0.5, 0.5], ["Ce", "4h", 0, 0.1666, 0.5], ["S", "4i", 0.2306, 0, 0.6999], ["S", "8j", 0.2347, 0.3319, 0.6998]], "relaxed_in": "r²SCAN+rVV10", "starting_structure": "a calculated one from the Alexandria database"}, "ground_state": {"method": "r²SCAN+rVV10", "program": "our DFT code", "energy_above_hull_meV_per_atom": 0, "magnetic_order": "ferromagnetic", "kind_of_order_is_decided_in_this_method": false}, "notes_on_the_results": {"notes": ["Part of La 5d lies far down, among the s bands, which pull its lower mark down to −12.6 eV, and can pull its centre too, which comes out at −4.29 eV, so neither is given as a value.", "Part of Ce 5d lies far down, among the s bands, which pull its lower mark down to −12.6 eV, and can pull its centre too, which comes out at −4.29 eV, so neither is given as a value.", "The highest energy at which Rb 4p holds most of the states is −11.30 eV, and the next band begins 6.95 eV above that.", "The remaining notes are on the crystal's structure and ground state.", "The magnetic order is undecided, since the lowest states are too close to rank with confidence.", "The gap depends on the order: in r²SCAN+rVV10 and on the same k-points, another state, with opposed spins and no net moment, has a gap that is 0.09 eV wider.", "Beside the open 4f shell of trivalent Ce, the gap in r²SCAN+rVV10 usually opens at the 4f levels, and one of this size was typically a third of HSE06's in our tests."]}, "run_times": {"this_property": ["Our DFT code, r²SCAN+rVV10 single point with density of states (12 atoms, 100 k-points, 648-point k-mesh for the density of states, spin-polarised): 4.2 min on 16 vCPUs (Intel Xeon)."]}}